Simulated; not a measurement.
{"material": "amorphous SiO₂/largely crystalline HfO₂ with an oxide layer of Pr, at 10.9×10¹⁴ cations/cm²", "family": "thinner and thicker dipole layers between amorphous silica and largely crystalline hafnia", "design": {"dopant": "Pr", "codopant": null, "share": 50, "cations": 12}, "added_cations_1e14_per_cm2": {"Pr": 10.88}, "method": "Learned potentials made this structure. NEP89 quenched the two films, and PET-MAD relaxed them, and then, with every mass set to 25 u, melted the middle of the stack at 5000 K, held it at 3200 K for 4.5 ps, cooled it to 1400 K in 9 ps and then to 100 K, and relaxed it. r²SCAN in our DFT code at 500 eV (PAW, Γ point, dipole correction) then relaxed it for up to 12 steps, towards 0.12 eV/Å. Atoms tagged 0 stayed where the potentials put them, and those tagged 2 moved as one body. The undoped stacks' and crystalline oxides' values were calculated beforehand in our DFT code, with the same PAW files. A threshold shift is the vacuum step of a blank, which is the same stack with a layer of HfO₂, less this stack's. The learned potential is poor for open 4f shells, so it melted La in place of Pr, and only the DFT relaxation tells the two apart. There Pr is trivalent, with its 4f electrons held in the core, so their levels are left out of the gap. The blank's layer has as many cations as this one. What HSE06 adds to the blank is taken from a blank with eight. No cell was tested for whether bonds still join the silica to the hafnia.", "check_against_measurements": "At this dose the method failed its check. With La, Al and Y, mean shifts from the blank were 0.37 V off, where predicting no shift gives 0.29, though the three came out in the measured order. From the stack with no layer, which wasn't the check's zero, they were 0.20 V off. The measured values were interpolated or scaled from other doses, and the other elements and quantities are unchecked at this one. No measured shift was compared for Pr.", "limits": "There is no silicon channel, gate metal or fixed charge, and the layer was put at the interface by hand. The potentials have no explicit long-range electrostatics. PET-MAD's energies favour large dipoles more than r²SCAN's do, so it probably exaggerates differences between layers. The slab's free faces can set its gap. The melt's height is fixed by an assumed volume for each oxide, which the added thickness mostly repeats.", "note": "This is one small glass. Its step scatters from glass to glass by 0.6 to 1.2 V, depending on the layer, so only the mean of many is a prediction. A state's shares are as our DFT code divides it among the atoms, and another division would give other shares.", "caution": "Some of these results are doubtful; see the notes after them.", "zero_of_the_shifts": "The blank only adds HfO₂ to HfO₂, which should shift nothing, yet its vacuum step lies 0.41 ± 0.05 V from that of the stack with no layer, for an unknown cause. So the zero of these shifts is unsure by about that much, and those from the blank were mostly more negative than the measured ones.", "threshold_shift_of_all_cells_V": {"mean": -0.858, "standard_error": 0.08, "cells": 127, "mean_from_the_stack_with_no_layer": -0.445}, "r2SCAN": {"vacuum_step_hafnia_less_silica_eV": -2.719, "slab_gap_eV": 3.388, "highest_filled_state_shares": {"Si": 0.02, "O": 0.94, "Hf": 0.0, "Pr": 0.04}, "lowest_empty_state_shares": {"Si": 0.0, "O": 0.39, "Hf": 0.61, "Pr": 0.0}, "threshold_shift_V": 0.748, "largest_force_left_eV_per_angstrom": 0.582, "dopants": {"Pr": {"effective_coordination_number": 5.61, "oxygen_bond_angstrom": 2.421, "share_of_its_oxygens_on_Si": 0.61, "share_of_its_oxygens_on_Hf": 0.39}}, "Si_O_Si_bridges": 36, "oxygens_on_one_Si": 24, "O_O_bonds": 0}, "structure_from_the_learned_potentials": {"cell_angstrom": [10.5, 10.5, 31.0], "elements": "Si O Si O O Si Si O Si O O O O Si O Si O O O O Si O Si O O Si Si Si O O O O Si O O Si O O O Si O O O Si O Si O O O O O O O Si Si O O O O O O O Si Si Si O Si O O Si O O O Hf O O O Hf Hf O Hf O O O O O O O O O O Hf O O O Hf O O O Hf O O O O O Hf O O O Hf O Hf O Hf Hf O Hf O O O O O Hf Hf O Hf Hf O O O Hf O Hf Hf O O Hf O O O Hf O Hf Hf Pr O O O Pr O Pr Pr Pr Pr O O O O O Pr O Pr O Pr O O O O O O Pr Pr O Pr", "tags": "000011000110111111111010000111101010110101001101010011001110000000001100122111212212122122211111112122112221221221221211122211112212211221222111111111111111111111111111111111", "positions_angstrom": [[4.75, 7.036, 8.741], [2.42, 5.132, 5.995], [0.911, 1.338, 6.26], [9.968, 1.146, 5.491], [0.605, 10.007, 12.225], [7.168, 5.503, 9.396], [4.015, 5.354, 6.372], [6.361, 6.863, 8.951], [9.177, 10.267, 5.924], [9.873, 3.244, 12.548], [2.345, 6.68, 15.461], [8.077, 5.046, 8.093], [0.687, 4.224, 10.445], [2.902, 8.054, 16.175], [6.09, 5.638, 15.477], [9.371, 6.906, 11.058], [3.24, 4.506, 10.246], [8.181, 5.888, 10.64], [4.444, 0.757, 9.384], [1.748, 6.377, 9.106], [1.885, 4.765, 9.464], [4.184, 5.686, 7.981], [4.059, 8.147, 11.645], [8.884, 2.545, 8.205], [4.571, 6.675, 5.584], [6.017, 2.934, 6.347], [1.333, 4.062, 6.588], [5.927, 4.255, 14.656], [3.98, 5.984, 19.692], [6.294, 4.379, 10.14], [2.803, 7.356, 12.288], [9.097, 10.41, 7.564], [9.155, 8.012, 15.72], [2.568, 8.235, 5.604], [4.186, 1.914, 11.852], [8.727, 3.839, 7.232], [1.453, 9.114, 9.77], [6.964, 1.287, 9.896], [7.56, 3.459, 6.143], [0.422, 4.384, 12.062], [10.188, 4.301, 6.595], [6.54, 1.601, 13.303], [1.618, 2.688, 5.754], [0.97, 7.788, 8.956], [10.039, 7.471, 9.712], [0.864, 10.387, 10.66], [4.386, 8.223, 7.68], [7.606, 8.485, 15.612], [6.209, 0.022, 7.599], [10.026, 0.626, 9.975], [0.701, 8.116, 7.422], [10.209, 9.089, 5.403], [2.096, 0.945, 10.608], [3.702, 0.788, 10.806], [6.171, 10.5, 5.969], [0.667, 1.459, 7.859], [8.853, 7.971, 12.129], [0.271, 1.41, 16.63], [4.149, 7.496, 10.148], [5.818, 1.536, 5.508], [7.659, 10.104, 5.394], [1.819, 3.884, 8.11], [4.148, 8.184, 6.058], [5.887, 1.155, 8.709], [1.2, 8.951, 6.118], [4.926, 4.071, 5.955], [9.696, 1.158, 8.45], [5.078, 9.391, 5.468], [1.73, 4.546, 13.036], [6.955, 1.579, 14.843], [1.77, 10.483, 6.129], [5.759, 2.565, 7.918], [6.654, 4.258, 21.98], [4.275, 2.564, 25.182], [0.275, 9.567, 23.594], [3.998, 9.89, 19.722], [10.21, 9.216, 15.327], [5.256, 9.616, 21.46], [6.941, 7.814, 24.079], [9.428, 6.794, 14.713], [4.278, 6.062, 25.181], [3.132, 0.814, 25.604], [1.495, 2.545, 19.899], [5.574, 7.812, 25.552], [6.908, 7.639, 18.255], [0.277, 6.066, 23.594], [5.526, 9.566, 23.595], [6.46, 4.589, 13.143], [0.322, 4.314, 25.548], [8.051, 2.564, 23.79], [8.054, 6.064, 23.788], [10.028, 5.823, 18.149], [6.747, 7.842, 21.881], [8.235, 0.521, 18.187], [1.463, 4.322, 21.882], [5.153, 6.031, 21.485], [8.33, 4.758, 18.315], [1.456, 0.86, 21.952], [8.382, 4.314, 25.602], [0.118, 2.601, 21.405], [5.523, 2.565, 23.595], [3.134, 7.815, 25.603], [4.125, 4.271, 21.492], [1.069, 7.802, 21.737], [0.272, 2.563, 23.591], [9.527, 2.563, 25.178], [3.131, 4.314, 25.606], [4.135, 0.844, 21.842], [5.573, 4.313, 25.551], [9.53, 9.563, 25.182], [4.198, 7.859, 21.526], [9.526, 6.063, 25.179], [0.325, 0.815, 25.551], [7.936, 4.264, 20.324], [1.69, 4.314, 24.078], [2.804, 9.565, 23.792], [2.797, 0.922, 20.336], [5.526, 6.063, 23.594], [4.322, 7.84, 17.044], [9.174, 9.212, 20.225], [3.331, 4.315, 17.755], [8.384, 0.816, 25.606], [4.277, 9.564, 25.18], [6.94, 0.814, 24.08], [6.755, 2.582, 19.987], [0.167, 9.712, 21.478], [7.666, 7.805, 20.07], [6.618, 9.684, 19.915], [2.801, 2.565, 23.793], [2.804, 6.063, 23.792], [5.317, 2.573, 21.478], [5.574, 0.816, 25.553], [1.69, 0.813, 24.076], [0.257, 5.89, 21.473], [9.244, 2.603, 19.795], [8.052, 9.564, 23.798], [1.692, 7.814, 24.077], [6.682, 0.812, 21.911], [8.383, 7.811, 25.605], [0.324, 7.815, 25.55], [6.939, 4.314, 24.077], [9.449, 0.869, 21.62], [7.969, 0.838, 20.202], [2.881, 4.168, 19.682], [2.199, 4.145, 15.6], [3.936, 9.811, 11.645], [9.576, 7.578, 17.28], [2.115, 1.93, 14.539], [4.039, 4.858, 12.149], [2.958, 9.237, 15.056], [4.005, 0.847, 13.964], [0.097, 1.054, 14.099], [6.23, 9.578, 17.324], [5.485, 5.828, 17.723], [1.131, 5.665, 19.539], [9.429, 4.307, 21.687], [5.832, 0.697, 15.633], [4.389, 3.744, 14.513], [9.217, 6.404, 20.171], [2.737, 7.93, 19.551], [10.356, 5.976, 12.034], [7.454, 2.822, 11.448], [0.156, 4.487, 16.91], [7.244, 6.997, 13.536], [4.04, 2.43, 19.788], [6.835, 3.139, 15.478], [5.355, 7.636, 12.47], [8.487, 1.265, 15.177], [1.298, 9.992, 19.811], [1.871, 8.446, 17.415], [0.054, 9.976, 17.672], [8.981, 2.642, 17.186], [6.58, 5.875, 20.054], [0.952, 7.724, 13.556]]}, "structure_after_r2SCAN": {"cell_angstrom": [10.5, 10.5, 31.0], "elements": "Si O Si O O Si Si O Si O O O O Si O Si O O O O Si O Si O O Si Si Si O O O O Si O O Si O O O Si O O O Si O Si O O O O O O O Si Si O O O O O O O Si Si Si O Si O O Si O O O Hf O O O Hf Hf O Hf O O O O O O O O O O Hf O O O Hf O O O Hf O O O O O Hf O O O Hf O Hf O Hf Hf O Hf O O O O O Hf Hf O Hf Hf O O O Hf O Hf Hf O O Hf O O O Hf O Hf Hf Pr O O O Pr O Pr Pr Pr Pr O O O O O Pr O Pr O Pr O O O O O O Pr Pr O Pr", "tags": "000011000110111111111010000111101010110101001101010011001110000000001100122111212212122122211111112122112221221221221211122211112212211221222111111111111111111111111111111111", "positions_angstrom": [[4.75, 7.036, 8.741], [2.42, 5.132, 5.995], [0.911, 1.338, 6.26], [9.968, 1.146, 5.491], [0.628, 10.081, 12.178], [7.172, 5.521, 9.371], [4.015, 5.354, 6.372], [6.361, 6.863, 8.951], [9.177, 10.267, 5.924], [9.938, 3.259, 12.491], [2.329, 6.765, 15.117], [8.077, 5.046, 8.093], [0.678, 4.294, 10.403], [2.658, 8.132, 15.934], [6.269, 5.941, 15.249], [9.4, 6.88, 11.038], [3.25, 4.501, 10.235], [8.174, 5.913, 10.632], [4.408, 0.762, 9.289], [1.788, 6.405, 9.096], [1.918, 4.786, 9.444], [4.184, 5.686, 7.981], [3.952, 8.24, 11.59], [8.884, 2.545, 8.205], [4.571, 6.675, 5.584], [6.017, 2.934, 6.347], [1.333, 4.062, 6.588], [6.028, 4.556, 14.448], [4.146, 6.43, 19.379], [6.276, 4.406, 10.073], [2.662, 7.484, 12.179], [9.097, 10.41, 7.564], [8.944, 8.489, 15.634], [2.568, 8.235, 5.604], [4.179, 1.95, 11.728], [8.727, 3.839, 7.232], [1.431, 9.138, 9.746], [6.948, 1.291, 9.898], [7.56, 3.459, 6.143], [0.478, 4.423, 12.02], [10.188, 4.301, 6.595], [6.54, 1.84, 13.116], [1.618, 2.688, 5.754], [0.97, 7.788, 8.956], [10.05, 7.43, 9.69], [0.859, 10.428, 10.601], [4.386, 8.223, 7.68], [7.415, 8.875, 15.263], [6.209, 0.022, 7.599], [9.991, 0.637, 9.978], [0.701, 8.116, 7.422], [10.209, 9.089, 5.403], [2.049, 1.018, 10.505], [3.654, 0.867, 10.687], [6.171, 10.5, 5.969], [0.667, 1.459, 7.859], [9.002, 8.023, 12.094], [0.474, 1.914, 16.26], [4.162, 7.453, 10.172], [5.818, 1.536, 5.508], [7.659, 10.104, 5.394], [1.819, 3.884, 8.11], [4.148, 8.184, 6.058], [5.887, 1.155, 8.709], [1.2, 8.951, 6.118], [4.926, 4.071, 5.955], [9.696, 1.158, 8.45], [5.078, 9.391, 5.468], [1.805, 4.573, 12.944], [7.005, 1.878, 14.638], [1.77, 10.483, 6.129], [5.759, 2.565, 7.918], [6.989, 4.741, 21.489], [4.604, 3.035, 24.67], [0.604, 10.039, 23.082], [4.284, 10.353, 19.11], [10.07, 9.598, 15.136], [5.593, 10.062, 20.978], [7.27, 8.285, 23.568], [9.388, 7.096, 14.919], [4.607, 6.534, 24.669], [3.461, 1.286, 25.092], [1.778, 2.961, 19.415], [5.903, 8.284, 25.04], [6.641, 8.136, 17.909], [0.606, 6.537, 23.082], [5.854, 10.038, 23.084], [6.539, 4.876, 12.942], [0.651, 4.785, 25.037], [8.38, 3.035, 23.279], [8.382, 6.535, 23.277], [10.378, 6.453, 17.55], [7.09, 8.298, 21.317], [8.512, 1.028, 17.765], [1.788, 4.792, 21.36], [5.474, 6.505, 20.994], [8.708, 5.321, 17.866], [1.786, 1.306, 21.453], [8.71, 4.785, 25.09], [0.41, 3.067, 20.908], [5.852, 3.036, 23.083], [3.462, 8.286, 25.091], [4.458, 4.71, 21.094], [1.382, 8.273, 21.222], [0.601, 3.034, 23.079], [9.856, 3.034, 24.667], [3.46, 4.786, 25.095], [4.459, 1.268, 21.326], [5.902, 4.784, 25.04], [9.859, 10.034, 24.67], [4.507, 8.362, 21.055], [9.855, 6.534, 24.667], [0.654, 1.286, 25.039], [8.282, 4.79, 19.812], [2.019, 4.785, 23.566], [3.132, 10.036, 23.28], [3.104, 1.373, 19.832], [5.855, 6.535, 23.082], [4.063, 8.181, 16.845], [9.469, 9.699, 19.744], [3.506, 4.739, 17.429], [8.713, 1.287, 25.094], [4.606, 10.036, 24.669], [7.269, 1.285, 23.569], [7.053, 3.089, 19.475], [0.456, 10.177, 20.963], [7.935, 8.267, 19.394], [6.923, 10.21, 19.444], [3.13, 3.036, 23.281], [3.133, 6.534, 23.28], [5.648, 3.048, 20.975], [5.902, 1.287, 25.041], [2.019, 1.285, 23.565], [0.514, 6.361, 20.958], [9.542, 3.099, 19.322], [8.381, 10.036, 23.286], [2.021, 8.285, 23.566], [7.003, 1.309, 21.437], [8.712, 8.282, 25.094], [0.653, 8.287, 25.038], [7.268, 4.785, 23.566], [9.777, 1.35, 21.134], [8.273, 1.361, 19.73], [3.101, 4.619, 19.352], [2.295, 4.151, 15.358], [3.858, 9.885, 11.539], [9.225, 8.29, 17.293], [2.327, 2.008, 14.287], [4.027, 5.156, 12.097], [2.566, 9.433, 14.939], [4.098, 0.838, 13.725], [0.195, 1.288, 13.87], [6.018, 10.1, 17.17], [5.492, 6.238, 17.359], [1.344, 6.084, 19.078], [9.746, 4.77, 21.227], [5.826, 1.052, 15.415], [4.475, 4.142, 14.366], [9.458, 6.887, 19.758], [2.927, 8.344, 19.114], [10.342, 5.976, 12.073], [7.49, 2.942, 11.331], [0.364, 4.957, 16.455], [7.224, 7.282, 13.422], [4.332, 2.899, 19.34], [6.909, 3.44, 15.286], [5.208, 7.803, 12.517], [8.552, 1.601, 14.918], [1.594, 10.455, 19.285], [1.456, 8.188, 17.173], [0.111, 10.433, 17.33], [9.161, 3.186, 16.738], [6.822, 6.277, 19.517], [0.78, 7.967, 13.443]]}, "notes_on_the_results": {"known_limit": "Where our DFT code holds a lanthanide's 4f shell in the core, it uses pslibrary's PAW files with an added f projector. That projector was set by agreement with VASP, so a repeat in VASP isn't wholly independent. "}, "run_times": ["melt and quench of 2 cells with the learned potential PET-MAD, 64 runs (174 atoms): 2,315 to 6,805 s each on 4 vCPUs (AMD EPYC, Intel Xeon).", "r²SCAN relaxation in our DFT code, 128 runs (174 atoms): 188 to 1,014 s each on 16 vCPUs (AMD EPYC, Intel Xeon).", "HSE06 single point in our DFT code, 4 runs (174 atoms): 614 to 946 s each on 16 vCPUs (AMD EPYC, Intel Xeon)."]}